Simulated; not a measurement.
{"step": "Ta(HF)(NH)F2* → Ta(NH)F2* + HF*", "face": "ε-TaN(10-11)", "about": "Part of a network of reactions for the thermal atomic layer deposition of TaN on itself. The slab was cut from the crystal at rev-vdW-DF2's lattice (a = 5.210, c = 2.913 Å), and is 9.2 Å thick, with its lowest 58% of atoms held and N outermost. In rev-vdW-DF2 it had the lowest surface energy of 12 endings with the film's own formula, of 4 low-index faces that aren't polar, each in its smallest cell. In rev-vdW-DF2's tests of this slab with Cl, CO and an adatom, a finer k-mesh than the energies' moved an energy of adsorption by up to 0.02 eV (0.7%), a wider cell (where the site was the same) by 0.006 eV (0.3%), and more held layers by 0.03 eV (1.1%), where the percentages are of those energies' mean size. Vibrations are taken on a rigid slab, so by the reduced mass the stretch of a bond to one of its N, other than H's, can be a quarter or more too low. The film is taken to be this form of the crystal, though it may grow in another, or be amorphous.", "method": "Plane-wave PAW DFT in our DFT code. rev-vdW-DF2 made the structures and vibrations, from starts that learned potentials proposed, and r²SCAN+rVV10, optB88-vdW and RPBE are single points on those structures. optB88-vdW is close kin to rev-vdW-DF2, so their agreement shows little, and RPBE has no dispersion, so it binds large fragments too weakly. A star marks what is adsorbed. Each fragment is alone in its cell on a clean face, where a film that grows is crowded and rough. Energies are electronic, with no zero-point energy unless they say so. The slab is Ta48N48, with its lowest 56 atoms held, in a cell of 1.12 nm² by 25 Å, with a dipole correction. Its k-mesh is 2×2 shifted for structures and 3×3 shifted for energies, which are extrapolated from a Gaussian smearing of 0.2 eV. Each energy had a search for lower electronic states. rev-vdW-DF2's also tested for a magnet, and the other methods have spin only where it found one. Wavenumbers are with the slab held still, so by the reduced mass the stretch of a bond to one of its atoms is too low, by up to about half where that atom is much the lighter. Reactants and products are each at their lowest found, and apart, from runs that aren't among those timed here. Atoms count as bonded within 1.22 times the sum of their covalent radii plus 0.1 Å, and hollows of different stacking aren't told apart.", "search": "The learned potential PET-MAD began 18 scans and 40 guesses with the bonds half made, and refined the lowest, which it also tried at 24 other places. Another learned potential climbed from 32 copies of the lowest tops. DFT tried 1 of the lowest paths, and a lower one may exist. Moves between sites and conformers are taken to be faster than the step. One calculator jumped between all these structures, which is the likely cause of any warning on its trajectory's energy.", "known_errors": ["Against 15 barriers of small molecules on Ru, Rh, Ir and NiAl, derived from measurements (three are those of functionals that match molecular beams, one of them RPBE), the mean absolute error was 0.41 eV (46% of the mean size) in rev-vdW-DF2, 0.50 (55%) in r²SCAN+rVV10, 0.35 (39%) in optB88-vdW and 0.16 (18%) in RPBE. On average rev-vdW-DF2 put the 7 from the gas 0.56 eV (77%) too low, the 5 splittings on the surface 0.29 eV (31%) too low and the 3 recombinations 0.28 eV (22%) too high. In rev-vdW-DF2, 29 differences between them of over 0.2 eV (0.87 on average) were 58% off, and 86% had the right sign. So rev-vdW-DF2 missed our pass mark (0.2 eV and 25%, with differences under 50% off and 85% right in sign). RPBE met it. Trends between faces are barely tested. No measured case had a halogen, a precursor or a large ligand, or was on Mo or a silicide.", "In all 26 whole reactions that were checked against tabulated enthalpies (of metal halides, carbonyls and RuO₄), all four methods put the way from the gaseous precursor to the film too far uphill, by a mean 1.6 to 1.9 eV a molecule (47% to 57% of the mean size). Their spread doesn't show this error, and how it's shared among the steps is unknown.", "A random 162 steps were searched again on PET-MAD alone, about three times as hard and from another seed. In rev-vdW-DF2 its top was over 0.1 eV lower (about 14% of a typical barrier) in 24, and that much higher in 11. Only 10 of the lower ones were converged saddles that lead to the products, and those were at most 0.5 eV lower.", "As a test of the program alone, VASP made r²SCAN+rVV10 single points on the same structures for 1099 steps of smaller fragments without spin. Its barriers differed from our DFT code's by a mean 0.004 eV (0.6% of their mean size), and by at most 0.03."], "outcome": "The top is a saddle that was converged on DFT's forces, with a negative curvature along its mode. DFT relaxations from its two sides gave the structures before and after it. Those could stop at 0.05 eV/Å, so either may be a shelf and no true minimum.", "top_above_the_reactants_eV": {"rev-vdW-DF2": 0.15, "r²SCAN+rVV10": 0.24, "optB88-vdW": 0.21, "RPBE": 0.23, "range": "0.09 eV, 43% of their mean size (0.09 eV without RPBE)"}, "rates": {"about": "By transition-state theory, at kT/h over the highest in free energy of the top and the two sides, with no tunnelling, diffusion or count of equivalent paths. Where two fragments meet, a constant is per site, and is to be multiplied by both coverages. The adsorbate's atoms vibrate harmonically on a rigid slab, with imaginary modes and those under 50 cm⁻¹ raised to that, which understates the entropy of what is loosely bound.", "°C": [200, 300, 400], "forward": {"rev-vdW-DF2_zero_point_change_to_the_top_eV": -0.01, "rev-vdW-DF2_prefactor_over_the_top_at_300_°C_per_s": "3.0e+12", "log10_rate_constant_per_s": {"rev-vdW-DF2": [11.0, 11.2, 11.4], "r²SCAN+rVV10": [10.0, 10.4, 10.8], "optB88-vdW": [10.4, 10.7, 11.0], "RPBE": [10.2, 10.6, 10.9], "range": [1.0, 0.8, 0.6], "range_without_RPBE": [1.0, 0.8, 0.6]}}}, "in_rev-vdW-DF2": {"apart": {"Ta(HF)(NH)F2*": "Ta to 1 N and 4 Ta; F to 1 Ta; N to 2 Ta", "Ta(NH)F2*": "Ta to 1 N and 4 Ta; F to 1 Ta; N to 2 Ta"}, "along_the_path": {"before": {"eV_against_the_top_on_the_structures_mesh": -0.05, "parting_Ta1–F2_Å": 2.42, "bonded": "Ta to 2 N and 4 Ta; F to 1 Ta; N to 2 Ta"}, "top": {"eV_against_the_top_on_the_structures_mesh": 0.0, "parting_Ta1–F2_Å": 2.98, "bonded": "Ta to 2 N and 4 Ta; F to 1 Ta; N to 2 Ta"}, "after": {"eV_against_the_top_on_the_structures_mesh": -0.09, "parting_Ta1–F2_Å": 3.36, "bonded": "Ta to 2 N and 4 Ta; F to 1 Ta (×2); N to 2 Ta"}}, "at_the_top": {"bonds_to_the_slab_Å": {"Ta1–N(s)": [1.97, 2.14], "Ta1–Ta(s)": [2.79, 3.09, 3.16, 3.52], "F4–Ta(s)": [2.14], "N6–Ta(s)": [2.19, 2.21]}, "own_bonds_Å": {"F2–H3": 0.95, "Ta1–F4": 2.08, "Ta1–F5": 1.96, "Ta1–N6": 2.12, "N6–H7": 1.04}, "bader_charge_e": -0.37, "bader_charges_e": {"Ta1": 2.18, "F2": -0.75, "H3": 0.71, "F4": -0.73, "F5": -0.7, "N6": -1.42, "H7": 0.34}, "work_function_eV": {"clean": 4.28, "with_it": 4.46}, "d_band_centre_of_the_bonded_atoms_when_clean_eV": 0.92, "largest_move_of_a_slab_atom_Å": 0.16, "wavenumbers_cm-1": "52i 49 65 97 119 149 158 192 231 298 325 435 455 518 534 545 563 665 867 3249 3544", "structure_Å": "Ta1 0.00 0.00 1.08; F2 0.84 -2.47 2.53; H3 0.39 -1.84 3.08; F4 1.97 0.46 1.54; F5 -0.37 -0.28 2.99; N6 -1.69 1.21 0.65; H7 -2.42 0.84 1.30; Ta(s) -1.49 0.18 -1.27; Ta(s) 0.52 2.86 -0.90; Ta(s) 0.54 -2.42 -0.87; N(s) 0.56 0.81 -0.82; Ta(s) 2.67 0.16 -0.46; N(s) -1.00 -1.43 0.16; Ta(s) -2.64 2.84 -0.50"}}, "notes": ["HF* has no energy, as it relaxed to F* + H*."], "doubts": ["Some of these results are doubtful; see the notes after them."], "notes_on_the_results": {"doubts": ["No minimum was found for HF on this face, so the barrier leaves out the products. With HF as a gas they lie 0.33 eV above the reactants in rev-vdW-DF2, and 0.18 eV above this top, so freeing it takes at least that much more."]}, "run_times": ["a search for a fragment's poses with the learned potential PET-MAD (103 atoms): 798 s on 16 vCPUs (AMD EPYC).", "a search for a step's saddles with the learned potential PET-MAD (103 atoms): 939 s on 16 vCPUs (Intel Xeon).", "rev-vdW-DF2 search for a saddle and its ends in our DFT code, with the learned potential PET-MAD choosing the steps (103 atoms): 1,293 s on 16 vCPUs (Intel Xeon).", "rev-vdW-DF2 relaxation of a slab in our DFT code (96 atoms): 72 s on 16 vCPUs (AMD EPYC).", "rev-vdW-DF2 single point on a slab in our DFT code, with a search for lower electronic states, 3 runs (96 to 103 atoms): 51 to 1,241 s each on 16 vCPUs (Intel Xeon).", "r²SCAN+rVV10 single point on a slab in our DFT code, with a search for lower electronic states, 2 runs (96 to 103 atoms): 514 to 518 s each on 16 vCPUs (AMD EPYC, Intel Xeon).", "optB88-vdW single point on a slab in our DFT code, with a search for lower electronic states, 2 runs (96 to 103 atoms): 78 to 146 s each on 16 vCPUs (AMD EPYC, Intel Xeon).", "RPBE single point on a slab in our DFT code, with a search for lower electronic states, 2 runs (96 to 103 atoms): 80 to 153 s each on 16 vCPUs (AMD EPYC, Intel Xeon).", "searches for saddles and their ends with a learned potential, and not DFT (103 atoms): 44 s on one shared H100.", "rev-vdW-DF2 force constants of an adsorbate by finite differences in our DFT code, 2 runs (103 atoms): 484 to 566 s each on 16 vCPUs (AMD EPYC)."]}